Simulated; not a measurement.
{"formula": "Y2Ti4Al3N3", "space_group": "C2/c", "property": "orbital make-up of the electronic states", "method": {"name": "r²SCAN, with Löwdin's projections of the states", "program": "our DFT code", "known_error": "In our tests on 61 crystals, our DFT code and VASP agreed within 0.05 eV on a centre and 1 point on a share nine times in ten, but another choice of orbitals often changes a share by 10 to 60% of itself, and typically moves a centre by 0.1 eV, or by 0.3 for an early metal's d and 0.7 for a metal's p."}, "notes": ["Our DFT code projects the states on free atoms' orbitals, made orthogonal by Löwdin's method, and our own script averages over energy, so counts and shares are approximate.", "A shell's centre is the mean energy of the middle 80% of its filled states, over all its element's atoms, and its marks are the means around their 10% and 90% points. Its count includes its share of the bonds, so a formally empty shell has one too.", "What a shell has below the lowest energy that is counted, as in the 2s bands of N, O and F, is left out, so its count can be short.", "Energies are from the Fermi level, and states are counted down to −12 eV. A shell may have gaps between its marks, so its centre is a mean and needn't be a level. Weight in a distant band can pull a mark far out, and the centre too.", "Densities of states are of both spins, and are converged to about 5%, except beside narrow peaks and in dips. Those at the Fermi level are averaged over about 0.1 eV, so beside a steep edge they take in its tail.", "The rest of the states lies in shells that aren't named, such as most elements' outer s, or in no orbital, as between the atoms. Most metals' empty p shells aren't projected on, so their neighbours' counts and shares take in part of that weight.", "The d shell of Y is wide enough to take in part of the neighbours' states, so its weight in the filled states and at the Fermi level can be too high."], "values": {"filled_shells": {"Y 4d": {"electrons_per_atom": 2.0, "centre_eV": -2.71, "lower_mark_eV": -6.0, "upper_mark_eV": -0.5}, "Ti 3d": {"electrons_per_atom": 2.7, "centre_eV": -2.49, "lower_mark_eV": -5.5, "upper_mark_eV": -0.4}, "Al 3p": {"electrons_per_atom": 2.5, "centre_eV": -2.91, "lower_mark_eV": -6.6, "upper_mark_eV": -1.1}, "N 2p": {"electrons_per_atom": 4.1, "centre_eV": -5.01, "lower_mark_eV": -6.0, "upper_mark_eV": -4.0}}, "states_at_the_fermi_level_per_eV_per_atom": 0.5, "mean_states_per_eV_per_atom_in_ranges_from_the_fermi_level": {"−1.5 to 0 eV": 0.49, "−0.3 to 0 eV": 0.38, "0 to 0.3 eV": 0.6, "0 to 1.5 eV": 0.59}, "shares_at_the_fermi_level_percent": {"Ti 3d": 59, "Y 4d": 22, "Al 3p": 8, "N 2p": 3, "the rest": 8}, "states_at_the_fermi_level_per_eV_per_atom_of_its_element": {"Y 4d": 0.66, "Ti 3d": 0.88, "Al 3p": 0.17, "N 2p": 0.053}}, "structure": {"cell": {"a": 9.481, "b": 5.471, "c": 14.098, "beta": 102.97}, "sites": [["Y", "8f", 0.0431, 0.0809, 0.887], ["Ti", "8f", 0.1082, 0.4078, 0.075], ["Ti", "8f", 0.2296, 0.4206, 0.425], ["Al", "4e", 0, 0.4272, 0.25], ["Al", "8f", 0.2453, 0.1614, 0.2506], ["N", "4c", 0.25, 0.25, 0], ["N", "8f", 0.0868, 0.2606, 0.4999]], "relaxed_in": "r²SCAN", "starting_structure": "a calculated one from the Open Quantum Materials Database"}, "ground_state": {"method": "r²SCAN", "program": "our DFT code", "energy_above_hull_meV_per_atom": 0, "magnetic_order": "none"}, "notes_on_the_results": {"notes": ["Within 1.5 eV of the Fermi level the density of states, per eV and atom and averaged over about 0.1 eV, is highest (0.86) at −1.25 eV. It stays above half of that from −1.98 to −0.93 eV, which reaches beyond those 1.5 eV. Within 1.5 eV of the Fermi level it is lowest (0.34) at −0.25 eV."]}, "run_times": {"this_property": ["Our DFT code, r²SCAN single point with density of states (24 atoms, 8×8×8 k-mesh, 14×14×14 k-mesh for the density of states): 13 min on 16 vCPUs (AMD EPYC)."]}}